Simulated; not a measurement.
{"formula": "La2NiPtO6", "space_group": "C2/m", "property": "infrared spectrum", "method": {"name": "r²SCAN+U (U = 2.4 eV on Ni), from the harmonic vibrations at Γ and the Born charges, with those charges from Berry phases, and with the electronic permittivity in HSE06", "program": "dft", "known_error": "In our tests of r²SCAN on 200 measured infrared and Raman lines of 41 crystals, half of the frequencies were within 1.6% and nine in ten within 7%, soft ones worst, but no intensity was compared with a measurement; none of those tests was on a magnet."}, "notes": ["In our tests HSE06's electronic permittivity was 5% below the measured one in MnO, and 7 to 25% below PBEsol+U's in four oxides.", "By symmetry, the optical modes are 7Ag + 5Bg, seen in Raman spectra alone; and 6Au + 9Bu, seen in infrared spectra alone.", "Only a few kinds of bond are examined in naming a mode's motion, so it may also stretch others.", "The lines are at their harmonic, transverse frequencies. Stability away from Γ wasn't calculated. Intensities are areas, averaged over directions and for a mole of the formula as it's written. A relative one has the largest as 100, and is null where symmetry forbids the line. Brackets give the direction of the field that is absorbed. Only the main shares of the kinetic energy are given.", "The values leave out spin–orbit coupling.", "The remaining notes are on the crystal's structure and ground state.", "In our tests on oxides of divalent Mn or Ni, the gap in r²SCAN with a U was mostly too narrow, by up to 1.8 eV.", "r²SCAN+U can choose the wrong magnetic order, or give one to a crystal that really has none."], "caution": "Some of these results are doubtful; see the notes after them.", "values": {"infrared_active_lines": 15, "strongest_line_cm-1": 576, "its_intensity_km_per_mol": 1123, "total_intensity_km_per_mol": 7431, "highest_polar_longitudinal_frequency_cm-1": 688, "lines": [{"frequency_cm-1": 102, "symmetry": "Bg", "relative_intensity": null, "raman_active": true, "kinetic_energy": "La 64%, O 36%"}, {"frequency_cm-1": 109, "symmetry": "Au (∥ b)", "relative_intensity": 40, "raman_active": false, "kinetic_energy": "La 50%, Pt 26%, O 22%"}, {"frequency_cm-1": 112, "symmetry": "Bg", "relative_intensity": null, "raman_active": true, "kinetic_energy": "O 96%"}, {"frequency_cm-1": 137, "symmetry": "Ag", "relative_intensity": null, "raman_active": true, "kinetic_energy": "La 100%"}, {"frequency_cm-1": 140, "symmetry": "Bu (⊥ b)", "relative_intensity": 24, "raman_active": false, "kinetic_energy": "La 53%, Pt 33%"}, {"frequency_cm-1": 153, "symmetry": "Bu (⊥ b)", "relative_intensity": 28, "raman_active": false, "kinetic_energy": "La 53%, Pt 35%"}, {"frequency_cm-1": 161, "symmetry": "Ag", "relative_intensity": null, "raman_active": true, "kinetic_energy": "La 99%"}, {"frequency_cm-1": 188, "symmetry": "Bg", "relative_intensity": null, "raman_active": true, "kinetic_energy": "O 68%, La 32%"}, {"frequency_cm-1": 220, "symmetry": "Au (∥ b)", "relative_intensity": 6, "raman_active": false, "kinetic_energy": "O 75%"}, {"frequency_cm-1": 228, "symmetry": "Bu (⊥ b)", "relative_intensity": 13, "raman_active": false, "kinetic_energy": "Ni 81%, Pt 16%"}, {"frequency_cm-1": 240, "symmetry": "Au (∥ b)", "relative_intensity": 5, "raman_active": false, "kinetic_energy": "Ni 65%, Pt 18%, O 17%"}, {"frequency_cm-1": 248, "symmetry": "Bu (⊥ b)", "relative_intensity": 14, "raman_active": false, "kinetic_energy": "Ni 75%, Pt 16%"}, {"frequency_cm-1": 279, "symmetry": "Au (∥ b)", "relative_intensity": 54, "raman_active": false, "kinetic_energy": "O 93%"}, {"frequency_cm-1": 321, "symmetry": "Ag", "relative_intensity": null, "raman_active": true, "kinetic_energy": "O 99%"}, {"frequency_cm-1": 332, "symmetry": "Bg", "relative_intensity": null, "raman_active": true, "kinetic_energy": "O 100%"}, {"frequency_cm-1": 338, "symmetry": "Ag", "relative_intensity": null, "raman_active": true, "kinetic_energy": "O 100%"}, {"frequency_cm-1": 344, "symmetry": "Au (∥ b)", "relative_intensity": 7, "raman_active": false, "kinetic_energy": "O 88%"}, {"frequency_cm-1": 359, "symmetry": "Bu (⊥ b)", "relative_intensity": 81, "raman_active": false, "kinetic_energy": "O 88%"}, {"frequency_cm-1": 379, "symmetry": "Bu (⊥ b)", "relative_intensity": 75, "raman_active": false, "kinetic_energy": "O 82%"}, {"frequency_cm-1": 404, "symmetry": "Ag", "relative_intensity": null, "raman_active": true, "kinetic_energy": "O 99%"}, {"frequency_cm-1": 445, "symmetry": "Bu (⊥ b)", "relative_intensity": 38, "raman_active": false, "kinetic_energy": "O 96%"}, {"frequency_cm-1": 547, "symmetry": "Bu (⊥ b)", "relative_intensity": 94, "raman_active": false, "kinetic_energy": "O 91%", "motion": "stretches Pt–O and Ni–O"}, {"frequency_cm-1": 576, "symmetry": "Au (∥ b)", "relative_intensity": 100, "raman_active": false, "kinetic_energy": "O 90%", "motion": "stretches Pt–O and Ni–O"}, {"frequency_cm-1": 593, "symmetry": "Ag", "relative_intensity": null, "raman_active": true, "kinetic_energy": "O 100%", "motion": "stretches Pt–O and Ni–O"}, {"frequency_cm-1": 599, "symmetry": "Bu (⊥ b)", "relative_intensity": 83, "raman_active": false, "kinetic_energy": "O 92%", "motion": "stretches Pt–O and Ni–O"}, {"frequency_cm-1": 611, "symmetry": "Bg", "relative_intensity": null, "raman_active": true, "kinetic_energy": "O 100%", "motion": "stretches Pt–O and Ni–O"}, {"frequency_cm-1": 661, "symmetry": "Ag", "relative_intensity": null, "raman_active": true, "kinetic_energy": "O 100%", "motion": "stretches Pt–O and Ni–O"}]}, "structure": {"cell": {"a": 9.738, "b": 5.524, "c": 5.674, "beta": 125.54}, "sites": [["La", "4i", 0.2502, 0, 0.7606], ["Ni", "2a", 0, 0, 0], ["Pt", "2d", 0, 0.5, 0.5], ["O", "4i", 0.2525, 0, 0.3444], ["O", "8j", 0.0545, 0.2513, 0.803]], "relaxed_in": "r²SCAN+U (U = 2.4 eV on Ni)", "starting_structure": "a calculated one from the Open Quantum Materials Database"}, "ground_state": {"method": "r²SCAN+U", "program": "dft", "energy_above_hull_meV_per_atom": 12, "magnetic_order": "antiferromagnetic"}, "notes_on_the_results": {"notes": ["The second strongest line, at 547 cm⁻¹, is 94% as strong as the strongest, so a small error could make them change places.", "The Born charges, as means over directions and each element's atoms, are 4.34 for La, 2.52 for Ni, 2.60 for Pt and −2.30 for O. A line's dipole needn't follow from the mean Born charges, since their principal values run from −3.14 to −1.69 for O.", "The remaining notes are on the crystal's structure and ground state.", "The crystal lies 12 meV per atom above another structure of this formula, one built by analogy with a form of Pr₂NiPtO₆, in space group P2_1/c."]}, "run_times": {"this_property": ["r²SCAN+U finite-difference Γ-point phonons with their ground state (20 atoms, 64 k-points, spin-polarised): 9.8 min on 16 vCPUs (Intel Xeon).", "r²SCAN+U single point with Berry-phase polarisation, 19 runs (20 atoms, 108 k-points, spin-polarised): 28 to 95 s each on 16 vCPUs (Intel Xeon), summing to 19 min.", "HSE06 single point (20 atoms, 24 k-points, spin-polarised): 88 s on 16 vCPUs (Intel Xeon).", "HSE06 DFPT permittivity and Born charges with their ground state (20 atoms, 24 k-points, further k-points of its own for the field's response, spin-polarised): 9.8 min on 32 vCPUs (Intel Xeon).", "Together these used 13 vCPU-hours."]}}